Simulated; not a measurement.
{"formula": "ScSI", "space_group": "Pmmn", "property": "the gap in a hybrid made for molecules, with unscreened exchange at long range", "method": {"name": "a long-range corrected hybrid, starting from the crystal as relaxed in r²SCAN+rVV10", "program": "dft", "settings": {"hybrid": "LC-wPBE"}, "run_in": "LC-ωPBE", "as_run": ["The DFT code calculated the crystal as relaxed in r²SCAN+rVV10, with no atom moved, in LC-ωPBE, which has no exact exchange at short range and 100% at long range, on PBE."], "in_general": "CAM-B3LYP (Yanai et al., 2004) and LC-ωPBE (Vydrov and Scuseria, 2006) lack a crystal's screening. Spin–orbit coupling and zero-point motion are left out. Allowing for those, in our tests CAM-B3LYP's gaps were 1 to 3 eV too wide in semiconductors and main-group oxides, and LC-ωPBE's 4 to 5, reaching 5 and 7 with partly filled d shells. CAM-B3LYP was within about 1 eV in alkali halides and alkaline-earth fluorides. The DFT code gives the levels and the moments. Our own scripts find the band edges, taking levels between the k-mesh's points from a like hybrid of shorter range.", "caveats": ["Spin–orbit coupling, which is left out, may narrow this gap. In our tests on 207 iodides, pooled over methods from PBE and r²SCAN to hybrids and G₀W₀, it took 0.2 eV off the gap in the median, and up to 0.5."]}, "notes": ["The DFT code calculated the crystal as relaxed in r²SCAN+rVV10, with no atom moved, in LC-ωPBE, which has no exact exchange at short range and 100% at long range, on PBE."], "values": {"band_gap_by_LC-ωPBE_in_eV": 7.3}, "structure": {"origin_choice": 2, "cell": {"a": 3.901, "b": 5.07, "c": 8.939}, "sites": [["Sc", "2a", 0.25, 0.25, 0.1122], ["S", "2b", 0.25, 0.75, 0.0767], ["I", "2b", 0.25, 0.75, 0.6512]], "relaxed_in": "r²SCAN+rVV10", "starting_structure": "a calculated one, made by putting other elements into a structure from the Materials Project or the Crystallography Open Database and relaxing it with the learned potential PET-OMat"}, "notes_on_the_results": {"notes": ["Band gap (LC-ωPBE): 7.30 eV, indirect, from Γ to a point near k = (0.25, 0, 0.5). The least direct gap is 7.45 eV, at Γ. Spin–orbit coupling, which is left out, may narrow this gap. In our tests on 207 iodides, pooled over methods from PBE and r²SCAN to hybrids and G₀W₀, it took 0.2 eV off the gap in the median, and up to 0.5. r²SCAN+rVV10's own gap is 1.99 eV, from Γ to a point near k = (0.17, 0, 0.5), and its least direct gap is 2.04 eV. Here k is in the reciprocal axes of the conventional cell."]}, "run_times": {"this_calculation": ["LC-ωPBE single point (6 atoms, 64 k-points): 41 s on 16 vCPUs (Intel Xeon).", "The DFT code, double-range-separated hybrid single point with band energies (6 atoms, 64 k-points, bands at 5 k-points): 67 s on 16 vCPUs (Intel Xeon).", "Together these used 29 vCPU-minutes."]}}